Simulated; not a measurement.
{"formula": "Mo2O2(PO4)(P2O7)", "space_group": "P2_1/c", "property": "band gap", "method": {"name": "HSE06, without phonons or spin–orbit coupling", "program": "dft", "known_error": "In our one test on a magnet of a 4d or 5d metal HSE06's gap was about 2 eV wider than the measured one, and in 44 magnetic insulators of 3d metals it missed by 0.7 eV on average."}, "notes": ["Those differ slightly, which adds to the error of any difference between the runs, and can by itself fail a check.", "The least direct gap is taken within one spin.", "HSE06's band edges were sought on its k-mesh, at points where the ground state's bands lie at or near their edges, and where its own levels pointed to a narrower gap. So a place that symmetry doesn't fix is usually taken from those bands, and is only rough.", "An atomic sphere holds only a third to three quarters of a 4d or 5d ion's spin.", "Coordinates of k are in the reciprocal axes of the conventional cell.", "The remaining notes are on the crystal's structure and ground state.", "The gap in r²SCAN+U may be too narrow, but a U on Mo or W can also open a gap in a crystal that is really a metal.", "r²SCAN+U can choose the wrong magnetic order, or give one to a crystal that really has none.", "A U can give moments to a compound with one d electron that really has none, as it does the metal SrVO₃, and VO₂, whose ions really pair."], "caution": "Some of these results are doubtful; see the notes after them.", "values": {"band_gap_eV": 0.99, "gap_type": "indirect", "valence_top_at": "Γ", "conduction_bottom_at": "near k = (0.15, 0, −0.3)", "least_direct_gap_eV": 1.06, "least_direct_gap_at": "Γ", "sizes_of_the_largest_moments_within_atomic_spheres_μB": {"Mo": 0.41}}, "structure": {"cell": {"a": 9.765, "b": 18.918, "c": 6.349, "beta": 106.01}, "sites": [["Mo", "4e", 0.0674, 0.158, 0.3748], ["Mo", "4e", 0.384, 0.629, 0.8106], ["P", "4e", 0.0351, 0.6765, 0.6658], ["P", "4e", 0.2908, 0.5903, 0.267], ["P", "4e", 0.3096, 0.0349, 0.5112], ["O", "4e", 0.0512, 0.1559, 0.6747], ["O", "4e", 0.0584, 0.158, 0.0661], ["O", "4e", 0.0622, 0.7434, 0.1788], ["O", "4e", 0.1337, 0.6081, 0.217], ["O", "4e", 0.1565, 0.0677, 0.418], ["O", "4e", 0.1705, 0.6348, 0.7134], ["O", "4e", 0.2128, 0.208, 0.443], ["O", "4e", 0.2971, 0.5066, 0.2225], ["O", "4e", 0.3413, 0.5142, 0.8477], ["O", "4e", 0.3685, 0.6273, 0.1227], ["O", "4e", 0.3746, 0.5986, 0.5041], ["O", "4e", 0.4099, 0.0955, 0.5892], ["O", "4e", 0.4207, 0.7141, 0.8024]], "relaxed_in": "r²SCAN+U (U = 2.7 eV on Mo)", "starting_structure": "a calculated one from the Materials Project"}, "ground_state": {"method": "r²SCAN+U", "program": "dft", "energy_above_hull_meV_per_atom": 1, "band_gap_eV": 0.8, "magnetic_order": "ferromagnetic", "kind_of_order_is_decided_in_this_method": false}, "notes_on_the_results": {"notes": ["At their nearest, the two edges' k-points lie 0.30 Å⁻¹ apart.", "Both edges belong to the majority spin.", "HSE06 can hold up moments and open a false gap in a compound of a 4d or 5d metal that is really a metal, as many ruthenates and molybdates are.", "The remaining notes are on the crystal's structure and ground state.", "The crystal's relaxation began in space group P2_1 with 72 atoms in the primitive cell, and ended within 0.03 Å of the higher symmetry of space group P2_1/c.", "The magnetic order is undecided, since the lowest states are too close to rank with confidence."]}, "run_times": {"this_property": ["HSE06 single point with band energies (72 atoms, 6 k-points, bands at 1 k-point, spin-polarised): 3.5 min on 32 vCPUs (AMD EPYC).", "PBEsol+U single point, 2 runs (72 atoms, 6 k-points, spin-polarised): 49 to 76 s each on 4 vCPUs.", "PBEsol+U search for the lowest filling of the orbitals (72 atoms, 6 k-points, spin-polarised, light settings): 15 min on 4 vCPUs (Intel Xeon 6975P-C).", "HSE06 single point with band energies (72 atoms, 6 k-points, bands at 1 k-point, spin-polarised): 11 min on 32 vCPUs (AMD EPYC).", "Together these used 8.9 vCPU-hours."]}}